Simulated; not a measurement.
{"material": "amorphous SiO₂/largely crystalline HfO₂ with an oxide layer of 75% Ho and 25% Gd", "family": "dipole layers between amorphous silica and largely crystalline hafnia", "design": {"dopant": "Ho", "codopant": "Gd", "share": 25}, "added_cations_1e14_per_cm2": {"Gd": 1.81, "Ho": 5.44}, "method": "Learned potentials made this structure. NEP89 quenched the two films, and PET-MAD relaxed them, and then, with every mass set to 25 u, melted the middle of the stack at 5000 K, held it at 3200 K for 4.5 ps, cooled it to 1400 K in 9 ps and then to 100 K, and relaxed it. r²SCAN in VASP at 420 eV (PAW, Γ point, dipole correction) then relaxed it for up to 12 steps, towards 0.12 eV/Å. Atoms tagged 0 stayed where the potentials put them, and those tagged 2 moved as one body. A threshold shift is the vacuum step of a blank, which is the same stack with a layer of HfO₂, less this stack's. The learned potential is poor for open 4f shells, so it melted Y in place of Gd, and only the DFT relaxation tells the two apart. There Gd is trivalent, with its 4f electrons held in the core, so their levels are left out of the gap. The learned potential is poor for open 4f shells, so it melted Y in place of Ho, and only the DFT relaxation tells the two apart. There Ho is trivalent, with its 4f electrons held in the core, so their levels are left out of the gap. Our DFT code has no PAW file of Eu, Gd or Yb with 4f in the core, so VASP calculated these cells. The undoped ones are our DFT code's.", "check_against_measurements": "This method missed its check: for six elements, differences between mean shifts were 0.32 V off, where 0.25 was allowed and predicting no change gives 0.44. That supports a large change's direction, and not its size. The other quantities are unchecked. Measured with Gd alone, in other stacks: about −0.35 V from a cap of unknown dose, though +0.11 V without the gate's silicon overlayer (Caraveo-Frescas et al., Applied Physics Letters, 2012). No measured shift was compared for Ho.", "limits": "There is no silicon channel, gate metal or fixed charge, and the layer was put at the interface by hand. The potentials have no explicit long-range electrostatics. PET-MAD's energies favour large dipoles more than r²SCAN's do, so it probably exaggerates differences between layers. The slab's free faces can set its gap. The melt's height is fixed by an assumed volume for each oxide, which the added thickness mostly repeats.", "note": "This is one small glass. Its step scatters from glass to glass by 0.6 to 1.2 V, depending on the layer, so only the mean of many is a prediction. A state's shares are of its weight inside VASP's PAW spheres, and another division would give other shares.", "caution": "Some of these results are doubtful; see the notes after them.", "zero_of_the_shifts": "The blank only adds HfO₂ to HfO₂, which should shift nothing, yet its vacuum step lies 0.26 ± 0.05 V from that of the stack with no layer, for an unknown cause. So the zero of these shifts is unsure by about that much, and those from the blank were mostly more negative than the measured ones. This layer's mean shift is negative from the blank and positive from the stack with no layer, so the calculation doesn't show which way it moves a threshold.", "threshold_shift_of_all_cells_V": {"mean": -0.245, "standard_error": 0.076, "cells": 127, "mean_from_the_stack_with_no_layer": 0.015}, "r2SCAN": {"vacuum_step_hafnia_less_silica_eV": -0.214, "slab_gap_eV": 3.963, "highest_filled_state_shares": {"Si": 0.0, "O": 0.93, "Hf": 0.05, "Ho": 0.02, "Gd": 0.0}, "lowest_empty_state_shares": {"Si": 0.08, "O": 0.34, "Hf": 0.09, "Ho": 0.44, "Gd": 0.05}, "threshold_shift_V": -1.158, "largest_force_left_eV_per_angstrom": 0.133, "dopants": {"Gd": {"effective_coordination_number": 6.22, "oxygen_bond_angstrom": 2.328, "share_of_its_oxygens_on_Si": 0.38, "share_of_its_oxygens_on_Hf": 0.62}, "Ho": {"effective_coordination_number": 5.2, "oxygen_bond_angstrom": 2.228, "share_of_its_oxygens_on_Si": 0.46, "share_of_its_oxygens_on_Hf": 0.54}}, "Si_O_Si_bridges": 40, "oxygens_on_one_Si": 16, "O_O_bonds": 0}, "structure_from_the_learned_potentials": {"cell_angstrom": [10.5, 10.5, 29.0], "elements": "Si Si Si O Si O Si O O O O Si Si Si Si O O Si O Si Si O O Si O Si O O Si O O Si O Si O Si Si O Si Si Si O O O O O O O O Si O O O O Si O O O O O O O O O O O O O O O O O O Hf Hf O O O O O O O O O Hf O O O O O O O O Hf O O O Hf O Hf O O Hf O Hf Hf Hf O O O Hf O O Hf Hf O O Hf O O Hf Hf O O O Hf Hf O O Hf Hf O Hf O O O O Hf Hf O O Hf O O Ho Ho O O Gd O O O Ho Ho O O O Ho O O Ho O O Gd", "tags": "10111100011101110101110110100110100001000111000001010100100100000101011121111211211122212221211122121122112222222211222211212111121121211212122111111111111111111111", "positions_angstrom": [[1.86, 1.554, 13.848], [4.583, 10.281, 6.156], [4.504, 6.481, 10.507], [9.953, 7.272, 14.274], [9.79, 10.216, 10.746], [5.73, 2.851, 11.541], [7.96, 3.932, 8.541], [3.571, 0.845, 5.398], [2.392, 4.998, 7.66], [7.513, 4.941, 12.128], [5.742, 7.066, 9.625], [5.681, 5.441, 14.832], [2.43, 1.911, 5.915], [2.284, 0.112, 11.191], [4.592, 3.34, 10.427], [3.109, 0.551, 9.885], [4.439, 0.126, 7.758], [8.808, 5.07, 11.177], [9.932, 1.533, 7.414], [6.572, 3.695, 12.728], [7.845, 10.496, 16.233], [4.321, 7.285, 11.897], [4.771, 2.489, 8.936], [3.325, 8.224, 12.811], [2.547, 1.193, 12.375], [3.667, 1.329, 8.56], [3.089, 6.567, 9.75], [2.744, 3.464, 5.486], [8.448, 7.494, 6.712], [4.7, 4.851, 16.045], [2.091, 5.09, 15.802], [3.612, 7.319, 6.443], [3.118, 1.732, 14.858], [7.721, 10.218, 5.974], [0.664, 5.128, 5.794], [2.115, 6.365, 8.491], [6.062, 6.389, 8.181], [7.464, 2.901, 13.789], [2.249, 4.91, 6.035], [8.604, 1.15, 8.268], [9.87, 1.815, 5.81], [2.408, 9.094, 11.69], [10.233, 8.779, 10.146], [8.868, 6.503, 10.384], [9.361, 3.34, 5.473], [0.924, 1.578, 5.345], [7.606, 2.42, 8.083], [9.434, 7.773, 7.99], [8.337, 8.736, 5.672], [9.907, 7.352, 9.458], [4.711, 6.505, 7.321], [2.994, 3.288, 10.727], [7.852, 10.403, 7.587], [9.152, 10.045, 12.174], [9.651, 4.77, 6.216], [9.295, 4.494, 7.789], [0.672, 6.379, 9.212], [6.132, 10.405, 5.629], [3.072, 6.178, 5.386], [7.167, 5.271, 15.47], [4.128, 8.732, 5.856], [7.008, 7.414, 7.406], [8.808, 6.131, 5.882], [6.715, 4.896, 8.171], [2.352, 7.602, 7.452], [0.724, 0.588, 10.839], [8.712, 0.802, 5.231], [1.173, 3.014, 13.506], [2.51, 1.845, 7.542], [8.949, 0.721, 9.778], [5.236, 6.948, 14.71], [8.527, 3.88, 10.07], [8.594, 1.636, 23.696], [3.074, 6.792, 19.602], [5.69, 1.706, 18.432], [5.39, 4.497, 13.548], [6.688, 0.109, 15.079], [8.564, 3.387, 21.741], [1.902, 5.056, 19.267], [4.493, 1.808, 20.134], [0.91, 8.622, 23.769], [4.456, 8.485, 20.06], [9.675, 10.097, 18.181], [9.682, 5.16, 20.137], [4.719, 5.125, 22.226], [8.598, 8.629, 23.705], [8.562, 10.376, 21.749], [4.386, 6.931, 18.037], [5.839, 3.378, 21.929], [3.349, 1.629, 23.708], [8.567, 6.887, 21.74], [7.236, 1.601, 19.73], [0.594, 6.881, 21.94], [2.999, 3.359, 19.699], [9.922, 4.987, 15.778], [1.961, 1.631, 19.716], [3.35, 8.62, 23.696], [7.308, 6.878, 23.322], [9.75, 6.834, 17.953], [9.974, 5.133, 22.227], [4.331, 3.375, 18.166], [7.252, 5.128, 19.727], [7.303, 3.382, 23.322], [3.315, 6.858, 21.748], [8.404, 6.821, 19.601], [3.004, 10.35, 19.648], [9.974, 8.628, 22.239], [3.309, 10.382, 21.751], [3.31, 3.369, 21.742], [3.348, 5.116, 23.702], [9.975, 1.63, 22.234], [0.908, 1.631, 23.764], [0.905, 5.13, 23.76], [7.306, 10.38, 23.33], [5.641, 8.628, 18.355], [4.598, 9.031, 16.45], [0.587, 3.38, 21.943], [2.059, 10.376, 23.339], [6.159, 8.626, 23.753], [0.588, 10.378, 21.956], [8.491, 3.457, 19.569], [3.48, 3.228, 16.27], [6.153, 5.129, 23.751], [1.759, 10.148, 18.002], [8.595, 5.137, 23.693], [0.759, 5.059, 17.461], [4.75, 0.022, 15.225], [4.64, 10.448, 18.529], [7.068, 3.28, 17.786], [2.058, 6.872, 23.333], [0.533, 8.562, 18.496], [7.049, 7.062, 17.816], [4.718, 1.63, 22.232], [9.742, 8.505, 20.122], [6.156, 1.635, 23.755], [9.713, 1.639, 20.032], [1.853, 3.119, 17.428], [4.726, 8.624, 22.229], [8.341, 10.369, 19.648], [5.834, 10.379, 21.945], [0.911, 0.383, 14.342], [2.058, 3.376, 23.33], [5.84, 6.874, 21.931], [7.038, 10.39, 17.689], [0.701, 5.55, 14.028], [8.295, 3.332, 15.831], [4.367, 5.154, 20.096], [4.925, 4.92, 10.462], [8.564, 6.892, 16.029], [4.922, 1.711, 16.451], [10.249, 4.766, 11.897], [8.625, 9.123, 15.811], [5.777, 5.16, 18.193], [0.377, 1.476, 18.105], [9.8, 3.549, 17.977], [1.76, 7.079, 17.641], [1.929, 8.51, 19.942], [9.909, 9.406, 14.034], [2.382, 7.274, 13.765], [8.87, 1.249, 16.195], [1.051, 2.985, 11.337], [4.012, 9.394, 13.703], [7.189, 8.687, 19.747], [3.44, 7.105, 15.927]]}, "structure_after_r2SCAN": {"cell_angstrom": [10.5, 10.5, 29.0], "elements": "Si Si Si O Si O Si O O O O Si Si Si Si O O Si O Si Si O O Si O Si O O Si O O Si O Si O Si Si O Si Si Si O O O O O O O O Si O O O O Si O O O O O O O O O O O O O O O O O O Hf Hf O O O O O O O O O Hf O O O O O O O O Hf O O O Hf O Hf O O Hf O Hf Hf Hf O O O Hf O O Hf Hf O O Hf O O Hf Hf O O O Hf Hf O O Hf Hf O Hf O O O O Hf Hf O O Hf O O Ho Ho O O Gd O O O Ho Ho O O O Ho O O Ho O O Gd", "tags": "10111100011101110101110110100110100001000111000001010100100100000101011121111211211122212221211122121122112222222211222211212111121121211212122111111111111111111111", "positions_angstrom": [[1.766, 1.356, 13.784], [4.583, 10.281, 6.156], [4.517, 6.437, 10.5], [9.894, 7.183, 14.209], [9.746, 10.202, 10.742], [5.794, 2.769, 11.458], [7.96, 3.932, 8.541], [3.571, 0.845, 5.398], [2.392, 4.998, 7.66], [7.535, 4.878, 12.128], [5.752, 7.043, 9.631], [5.575, 5.239, 14.768], [2.43, 1.911, 5.915], [2.248, 0.03, 11.135], [4.608, 3.298, 10.435], [3.068, 0.528, 9.846], [4.439, 0.126, 7.758], [8.822, 5.023, 11.172], [9.932, 1.533, 7.414], [6.61, 3.581, 12.672], [7.673, 10.342, 16.105], [4.315, 7.24, 11.875], [4.771, 2.489, 8.936], [3.208, 8.103, 12.725], [2.542, 1.067, 12.343], [3.667, 1.329, 8.56], [3.109, 6.531, 9.732], [2.744, 3.464, 5.486], [8.448, 7.494, 6.712], [4.505, 4.673, 15.895], [1.928, 4.939, 15.721], [3.612, 7.319, 6.443], [2.986, 1.529, 14.827], [7.721, 10.218, 5.974], [0.664, 5.128, 5.794], [2.115, 6.365, 8.491], [6.062, 6.389, 8.181], [7.512, 2.773, 13.703], [2.249, 4.91, 6.035], [8.604, 1.15, 8.268], [9.87, 1.815, 5.81], [2.356, 8.991, 11.572], [10.212, 8.775, 10.132], [8.886, 6.468, 10.394], [9.361, 3.34, 5.473], [0.924, 1.578, 5.345], [7.606, 2.42, 8.083], [9.434, 7.773, 7.99], [8.337, 8.736, 5.672], [9.9, 7.344, 9.462], [4.711, 6.505, 7.321], [3.019, 3.231, 10.777], [7.852, 10.403, 7.587], [9.053, 9.998, 12.134], [9.651, 4.77, 6.216], [9.295, 4.494, 7.789], [0.678, 6.391, 9.213], [6.132, 10.405, 5.629], [3.072, 6.178, 5.386], [7.014, 5.0, 15.474], [4.128, 8.732, 5.856], [7.008, 7.414, 7.406], [8.808, 6.131, 5.882], [6.715, 4.896, 8.171], [2.352, 7.602, 7.452], [0.688, 0.553, 10.837], [8.712, 0.802, 5.231], [1.083, 2.816, 13.456], [2.51, 1.845, 7.542], [8.941, 0.727, 9.771], [5.226, 6.776, 14.656], [8.527, 3.857, 10.055], [8.376, 1.432, 23.52], [2.894, 6.603, 19.445], [5.521, 1.518, 18.323], [5.366, 4.327, 13.45], [6.524, -0.018, 14.943], [8.345, 3.183, 21.565], [1.725, 4.864, 19.125], [4.28, 1.619, 19.972], [0.691, 8.418, 23.593], [4.256, 8.285, 19.903], [9.523, 9.909, 18.048], [9.493, 4.954, 19.957], [4.5, 4.92, 22.05], [8.379, 8.424, 23.529], [8.343, 10.171, 21.573], [4.245, 6.736, 17.908], [5.62, 3.174, 21.753], [3.13, 1.425, 23.532], [8.348, 6.682, 21.564], [7.043, 1.389, 19.623], [0.375, 6.676, 21.764], [2.806, 3.158, 19.54], [9.783, 4.842, 15.638], [1.777, 1.432, 19.548], [3.131, 8.415, 23.52], [7.089, 6.673, 23.146], [9.605, 6.63, 17.815], [9.755, 4.928, 22.051], [4.169, 3.2, 18.032], [7.072, 4.927, 19.589], [7.084, 3.178, 23.146], [3.096, 6.654, 21.572], [8.226, 6.616, 19.452], [2.83, 10.157, 19.49], [9.756, 8.423, 22.062], [3.09, 10.177, 21.575], [3.091, 3.164, 21.566], [3.129, 4.911, 23.526], [9.756, 1.426, 22.058], [0.689, 1.426, 23.588], [0.686, 4.926, 23.584], [7.087, 10.175, 23.154], [5.476, 8.432, 18.246], [4.509, 8.864, 16.354], [0.368, 3.176, 21.767], [1.84, 10.172, 23.163], [5.94, 8.421, 23.577], [0.369, 10.173, 21.78], [8.302, 3.256, 19.414], [3.313, 3.057, 16.182], [5.934, 4.924, 23.575], [1.604, 9.944, 17.844], [8.376, 4.932, 23.516], [0.59, 4.882, 17.349], [4.608, -0.116, 15.17], [4.495, 10.253, 18.421], [6.923, 3.071, 17.69], [1.839, 6.668, 23.156], [0.369, 8.375, 18.373], [6.895, 6.861, 17.73], [4.499, 1.425, 22.055], [9.548, 8.296, 19.957], [5.937, 1.431, 23.579], [9.521, 1.451, 19.856], [1.683, 2.934, 17.307], [4.507, 8.419, 22.053], [8.16, 10.18, 19.491], [5.615, 10.175, 21.769], [0.823, 0.159, 14.212], [1.84, 3.172, 23.154], [5.621, 6.67, 21.755], [6.884, 10.24, 17.562], [0.593, 5.454, 13.963], [8.235, 3.159, 15.779], [4.174, 4.959, 19.929], [4.937, 4.881, 10.462], [8.369, 6.718, 15.913], [4.789, 1.552, 16.357], [10.267, 4.683, 11.868], [8.419, 8.953, 15.687], [5.614, 4.962, 18.072], [0.213, 1.281, 17.985], [9.628, 3.356, 17.811], [1.618, 6.902, 17.549], [1.747, 8.329, 19.806], [9.729, 9.298, 13.984], [2.284, 7.077, 13.6], [8.739, 1.058, 16.049], [1.066, 2.911, 11.335], [3.829, 9.241, 13.69], [7.006, 8.518, 19.608], [3.326, 6.965, 15.801]]}, "notes_on_the_results": {"known_limit": "Where our DFT code holds a lanthanide's 4f shell in the core, it uses pslibrary's PAW files with an added f projector. That projector was set by agreement with VASP, so a repeat in VASP isn't wholly independent. "}, "run_times": ["melt and quench of 2 cells with the learned potential PET-MAD, 64 runs (164 atoms): 2,476 to 5,236 s each on 4 vCPUs (AMD EPYC, Intel Xeon).", "r²SCAN relaxation in VASP, 128 runs (164 atoms): 1,748 to 6,874 s each on 16 vCPUs (AMD EPYC, Intel Xeon).", "HSE06 single point in VASP, 4 runs (164 atoms): 1,313 to 2,103 s each on 16 vCPUs (AMD EPYC, Intel Xeon)."]}